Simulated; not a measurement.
{"material": "amorphous As₂₉Ge₁₅S₄₆Te₁₀", "nominal_atomic_percent": {"As": 29.0, "Ge": 15.0, "S": 46.0, "Te": 10.0}, "how_its_cells_were_made": "A learned potential (a NEP) cooled 6 melts of about 100 atoms (starting temperature 1200 K) at 0.7 K/ps, under 0.3 GPa, and another, PET-MAD, annealed them. VASP, in r²SCAN+rVV10 without spin, then relaxed each glass's atoms and volume at 0 K. The melts were cooled under a load, which was chosen to bring six trial glasses near their measured densities. So fast a quench leaves more disorder than a real glass has, and the composition may really crystallise or unmix.", "cell": "Number 1 of 6. One cell's values scatter about the glass's.", "atoms_in_the_cell": {"As": 28, "Ge": 15, "S": 45, "Te": 10}, "structure": {"method": "A learned potential's quench, last relaxed in r²SCAN+rVV10 by our DFT code.", "cubic_cell_side_angstrom": 13.997, "positions_angstrom": {"As": [[7.66, 0.91, 13.67], [7.94, 7.35, 0.89], [6.32, 13.8, 7.54], [10.17, 8.96, 8.84], [3.09, 10.63, 8.26], [7.65, 1.22, 2.16], [13.31, 1.67, 1.79], [3.02, 12.81, 0.67], [13.31, 9.76, 7.56], [3.04, 8.62, 1.51], [8.08, 0.61, 5.93], [11.99, 10.85, 0.25], [11.54, 5.56, 0.13], [11.25, 6.17, 10.53], [3.93, 13.24, 4.37], [11.27, 11.05, 8.14], [5.18, 3.41, 1.59], [13.04, 3.07, 4.91], [11.99, 7.66, 7.65], [11.88, 11.92, 10.34], [1.72, 10.01, 5.14], [13.65, 8.17, 12.63], [10.13, 0.34, 13.69], [9.01, 3.5, 7.71], [9.37, 6.32, 13.13], [5.52, 12.04, 5.99], [9.3, 12.01, 13.41], [8.54, 3.54, 1.9]], "Ge": [[4.9, 1.56, 6.66], [10.59, 8.36, 3.68], [12.31, 10.12, 5.37], [7.02, 9.3, 11.07], [3.31, 6.06, 3.17], [9.49, 12.26, 11.0], [5.83, 3.92, 8.94], [5.75, 7.37, 9.14], [3.41, 1.34, 9.68], [4.03, 7.88, 6.19], [10.82, 5.11, 5.3], [1.7, 1.18, 12.71], [2.44, 12.13, 11.34], [13.83, 12.5, 3.12], [10.48, 0.82, 8.95]], "S": [[12.86, 12.72, 1.1], [0.72, 13.25, 12.18], [12.47, 12.32, 4.89], [3.96, 13.21, 10.11], [13.0, 5.23, 5.68], [1.82, 2.38, 10.82], [4.45, 5.6, 9.52], [3.66, 0.79, 13.68], [2.54, 8.41, 7.78], [5.84, 3.61, 6.75], [6.13, 7.8, 6.97], [0.77, 0.58, 3.19], [12.52, 7.57, 0.53], [3.47, 5.88, 5.4], [4.92, 9.14, 10.22], [13.08, 6.56, 9.31], [10.72, 2.95, 4.84], [7.03, 12.8, 13.31], [4.75, 1.36, 4.47], [12.78, 8.79, 3.64], [0.36, 2.52, 13.87], [4.79, 7.25, 2.03], [7.93, 4.29, 9.56], [1.56, 11.07, 3.11], [0.0, 10.26, 13.27], [9.98, 13.85, 6.99], [12.42, 5.04, 12.1], [1.57, 10.56, 10.01], [12.42, 0.02, 9.64], [6.72, 4.59, 2.76], [10.13, 9.47, 5.58], [8.89, 0.39, 10.47], [13.56, 3.7, 2.8], [2.84, 1.67, 7.56], [10.92, 3.01, 8.83], [3.64, 11.28, 13.05], [3.24, 3.9, 2.62], [7.84, 11.06, 9.93], [1.55, 7.28, 2.56], [3.9, 9.48, 4.63], [10.08, 6.2, 3.49], [5.45, 2.11, 10.16], [9.53, 5.61, 7.04], [1.93, 11.76, 6.61], [7.67, 7.3, 10.28]], "Te": [[9.22, 9.44, 1.81], [7.76, 12.33, 4.63], [6.58, 9.29, 13.62], [10.04, 0.14, 2.32], [5.02, 4.68, 13.21], [2.6, 7.87, 12.92], [5.21, 12.55, 2.15], [10.91, 8.76, 11.38], [8.29, 3.95, 13.25], [2.29, 5.21, 13.25]]}}, "density": {"method": "The volume that VASP's r²SCAN+rVV10 gave after the learned potential's quench.", "known_error": "It was about 4% under the measured density in 32 chalcogenide glasses and films.", "g_per_cm3": 3.58}, "thermal_conductivity": {"method": "Calculated by the harmonic theory of Allen and Feldman, in r²SCAN+rVV10 without spin, by our plane-wave PAW DFT code. That relaxed the cell's atoms again at its volume, to 0.003 eV/Å, and found its force constants by perturbation theory, at 300 eV and Γ. They were interpolated to 4×4×4 wavevectors, with the long-ranged forces of the Born charges. A mode's diffusivity sums its couplings to the others by the heat flux, and we gave that sum's delta function a Gaussian's standard deviation of 0.54 meV, which is four spacings of the lower half of the modes. The modes have Bose–Einstein statistics, and the structure is frozen at every temperature. Anharmonicity, the long free paths of sound waves, any electrons' heat and a film's interfaces are left out.", "known_error": "It usually reads low, and it failed its check on changes. For about 35 chalcogenide glasses and films at room temperature, it gave a median of about 0.75 of the measured value, and 0.6 to 1.15 for eight in ten. Most bulk selenides read about 0.7, as did Ge₂Sb₂Te₅, the best-measured film, while one laboratory's films and two Te-rich glasses mostly read high. It followed the changes among bulk Ge–Ga–Se glasses, but among like tellurides it did worse than assuming none. Other temperatures are unchecked, and many such glasses soften or crystallise below 600 K.", "at_300_k_w_per_m_k": 0.181, "along_x_y_and_z_at_300_k_w_per_m_k": [0.135, 0.207, 0.2], "by_temperature_w_per_m_k": {"100 K": 0.152, "150 K": 0.166, "200 K": 0.174, "250 K": 0.178, "300 K": 0.181, "400 K": 0.184, "500 K": 0.185, "600 K": 0.186}}, "dielectric_response": {"method": "Perturbation theory in r²SCAN+rVV10 by our DFT code, on one shifted k-point, with the ions' part from the harmonic modes at Γ. One soft mode can dominate that part in a cell.", "known_error": "These weren't checked against measurements, and defect levels in a quenched cell's gap can inflate them. In 99 chalcogenide cells the electronic constant was a median 6% above that of a method in VASP, and the static one 9%.", "electronic_dielectric_constant": 7.28, "static_dielectric_constant": 10.3, "mean_born_charges_e": {"As": 1.11, "Ge": 2.76, "S": -1.52, "Te": -0.42}}, "run_times": ["r²SCAN+rVV10 relaxation, perturbation theory with a field and Allen–Feldman sums in our DFT code (98 atoms): 697 s on 16 vCPUs (AMD EPYC)."]}